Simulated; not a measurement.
{"formula": "C8H14Cl4CuN4S2", "space_group": "P-1", "property": "magnetic ground state among collinear orders", "method": {"name": "r²SCAN+rVV10", "program": "dft", "known_error": "On insulators without a U in our tests, it told rightly whether a magnet has a net moment or is an antiferromagnet in 124 of 135, missed measured ordered moments by 0.4 μB on average, and gave an order to 9 of 22 that really have none. Its competing phases and elements may have used any of our builds. Put on one zero, their energies agreed within 0.13 meV per atom in nine of ten, but about one magnetic run in fifty ended in another state."}, "notes": ["The moments are spins alone, and a site's is that within a sphere whose radius is about 0.4 of its atom's shortest bond.", "A label such as Cl1 counts that element's sites, in the structure's order.", "r²SCAN binds monovalent Cu in halides too weakly against divalent Cu and the metal, by 0.3 to 0.5 eV for each Cu atom in our tests against measurement. So it makes the real CuCl, CuBr and CuI unstable, and halides with less Cu too stable.", "Without a U, the gap in r²SCAN+rVV10 of a compound with moments on an open d shell can be several times too narrow."], "caution": "Some of these results are doubtful; see the notes after them.", "structure": {"cell": {"a": 7.681, "b": 8.405, "c": 13.456, "alpha": 105.26, "beta": 100.24, "gamma": 102.46}, "sites": [["Cu", "2i", 0.0396, 0.0675, 0.2405], ["C", "2i", 0.1607, 0.722, 0.5383], ["C", "2i", 0.2337, 0.4015, 0.0148], ["C", "2i", 0.2912, 0.6799, 0.9815], ["C", "2i", 0.3054, 0.5531, 0.9005], ["C", "2i", 0.3468, 0.562, 0.7982], ["C", "2i", 0.3382, 0.7398, 0.5078], ["C", "2i", 0.4771, 0.1911, 0.6007], ["C", "2i", 0.492, 0.7068, 0.5524], ["N", "2i", 0.196, 0.2664, 0.0479], ["N", "2i", 0.2741, 0.3973, 0.9216], ["N", "2i", 0.3587, 0.7976, 0.4216], ["N", "2i", 0.4313, 0.1389, 0.6792], ["H", "2i", 0.1217, 0.8422, 0.5523], ["H", "2i", 0.051, 0.6245, 0.4743], ["H", "2i", 0.1776, 0.2815, 0.1226], ["H", "2i", 0.1696, 0.6854, 0.6104], ["H", "2i", 0.2122, 0.1537, 0.0053], ["H", "2i", 0.2251, 0.4917, 0.7326], ["H", "2i", 0.2741, 0.2841, 0.8699], ["H", "2i", 0.2521, 0.8249, 0.3773], ["H", "2i", 0.3073, 0.8127, 0.987], ["H", "2i", 0.3002, 0.124, 0.6871], ["H", "2i", 0.4585, 0.5046, 0.7834], ["H", "2i", 0.3868, 0.6953, 0.8], ["H", "2i", 0.4807, 0.3352, 0.3788], ["H", "2i", 0.4843, 0.9124, 0.2788], ["S", "2i", 0.2361, 0.6064, 0.0845], ["S", "2i", 0.3353, 0.2538, 0.513], ["Cl", "2i", 0.0135, 0.1393, 0.6803], ["Cl", "2i", 0.1272, 0.3548, 0.2843], ["Cl", "2i", 0.2562, 0.9875, 0.8462], ["Cl", "2i", 0.2899, 0.0179, 0.1906]], "relaxed_in": "r²SCAN+rVV10", "starting_structure": "a measured one from the Crystallography Open Database"}, "values": {"magnetic_order": "ferromagnetic", "kind_of_order_is_decided_in_this_method": false, "net_moment_μB_per_formula_unit": 1.0, "magnetisation_T": 0.029, "site_moments_μB": {"Cu": 0.58, "Cl1": 0.06, "Cl2": 0.08, "Cl3": 0.07, "Cl4": 0.08}, "list_of_orders": [{"order": "spins opposed in all of the Cu–Cu pairs at 6.16 Å, all at 7.47 Å and all at 8.40 Å", "energy_meV_per_magnetic_atom": -0.7}, {"order": "spins opposed in all of the Cu–Cu pairs at 6.16 Å, all at 7.47 Å and none at 8.40 Å", "energy_meV_per_magnetic_atom": -0.7}, {"order": "spins opposed in all of the Cu–Cu pairs at 6.16 Å, none at 7.47 Å and all at 8.40 Å", "energy_meV_per_magnetic_atom": -0.7}, {"order": "spins opposed in all of the Cu–Cu pairs at 6.16 Å, none at 7.47 Å and none at 8.40 Å", "energy_meV_per_magnetic_atom": -0.6}, {"order": "parallel spins", "energy_meV_per_magnetic_atom": 0}]}, "ground_state": {"method": "r²SCAN+rVV10", "program": "dft", "energy_above_hull_meV_per_atom": 198}, "notes_on_the_results": {"notes": ["By their coarse meshes of k-points, the list's energies can be several meV off.", "The lowest orders that were compared lie within 1 meV per magnetic atom of each other, so in this method the crystal would order only below about 10 K, if at all, unless other pairs of spins couple more strongly.", "The magnetic order is undecided, since the lowest states are too close to rank with confidence. One of them has opposed spins and no net moment, and the values are for another.", "No state is clearly lower than this one, of those found from 17 collinear starts. The list's distances and energies, per Cu, are from rougher runs with fewer k-points, on the structure relaxed from parallel spins. With the full k-points, and relaxed only where that promised a gain, the best other state lies 0.7 meV per Cu lower. That is so slight that parallel spins are shown by convention. The gap depends on the order: in r²SCAN+rVV10 and on the same k-points, another state, with opposed spins and no net moment, has a gap that is 0.08 eV wider. The list leaves out further states, from −0.6 up."]}}